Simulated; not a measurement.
{"formula": "Sr2Bi2O2Se3", "space_group": "C2/m", "property": "electric field gradients and quadrupole couplings", "method": {"name": "r²SCAN", "program": "dft", "known_error": "In our tests on 74 crystals, 83 quadrupole couplings of various elements lay typically 10% from the measured ones, and within 25% four times in five, though small ones can be far off."}, "notes": ["The gradients are for atoms at rest. Vzz is the tensor's principal value of largest size. A coupling is the size of eQVzz/h, for the isotope's tabulated quadrupole moment Q (Stone, IAEA, INDC(NDS)-0833, 2021, and for Bi arXiv:2503.19488). A site's number counts its element's sites in the structure's order. The gradients are calculated with harder PAW data than usual, which can change the gradients at elements other than Bi by about a tenth.", "Spin–orbit coupling is left out, which can move the gradients at and beside Bi. In our tests it moved some heavy elements' by next to nothing, and Bi's in Bi₂Se₃ by over half.", "The remaining notes are on the crystal's structure and ground state.", "Without spin–orbit coupling, the gap in r²SCAN of a compound of Pb, Bi or Po can be far wider than the real one, as it is in PbTe and Bi₂Te₃.", "With spin–orbit coupling a gap in r²SCAN is usually too narrow, so it needn't be nearer the real one than the gap without."], "structure": {"cell": {"a": 13.566, "b": 4.101, "c": 9.581, "beta": 123.17}, "sites": [["Sr", "4i", 0.1069, 0, 0.3977], ["Bi", "4i", 0.3086, 0, 0.8624], ["O", "4i", 0.3126, 0, 0.6479], ["Se", "2a", 0, 0, 0], ["Se", "4i", 0.3714, 0, 0.2858]], "relaxed_in": "r²SCAN", "starting_structure": "a measured one from the Crystallography Open Database"}, "values": {"sites": {"Sr": {"Vzz_1e21_V_per_m2": 5.42, "asymmetry": 0.52, "isotope": "87Sr", "quadrupole_coupling_size_MHz": 40.0, "highest_NQR_line_MHz": 6.52}, "Bi": {"Vzz_1e21_V_per_m2": -34.8, "asymmetry": 0.11, "Vzz_axis": "towards a neighbouring O", "isotope": "209Bi", "quadrupole_coupling_size_MHz": 355, "highest_NQR_line_MHz": 59.1}, "O": {"Vzz_1e21_V_per_m2": 8.45, "asymmetry": 0.0, "isotope": "17O", "quadrupole_coupling_size_MHz": 5.23, "highest_NQR_line_MHz": 1.57}, "Se1": {"Vzz_1e21_V_per_m2": -20.2, "asymmetry": 0.38}, "Se2": {"Vzz_1e21_V_per_m2": -15.6, "asymmetry": 0.04}}}, "ground_state": {"method": "r²SCAN", "program": "dft", "energy_above_hull_meV_per_atom": 0, "magnetic_order": "none"}, "notes_on_the_results": {"notes": ["By Löwdin's projections, Bi's p orbital along the axis of Vzz holds 0.68 electrons, and the two across it 0.72 each on average. These counts move charge from anions to cations, so they compare only between sites with like neighbours, and to about 0.03 electron. In our tests an imbalance of under 0.2 electron followed the gradient poorly.", "The remaining notes are on the crystal's structure and ground state.", "The crystal's relaxation began in space group P2_1/c with 18 atoms in the primitive cell, and ended within 0.03 Å of the higher symmetry of space group C2/m."]}, "run_times": {"this_property": ["r²SCAN single point with electric field gradients (9 atoms, 200 k-points, 800 eV cutoff): 44 s on 4 vCPUs (AMD EPYC).", "r²SCAN single point (9 atoms, 200 k-points): 27 s on 4 vCPUs (AMD EPYC).", "Together these used 4.7 vCPU-minutes."]}}